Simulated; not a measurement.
{"formula": "Sr2Rh12P7", "space_group": "P-3", "property": "plasma frequency and Fermi velocity", "method": {"name": "r²SCAN", "program": "The DFT code and BoltzTraP2 26.3.1", "known_error": "In our tests on 28 metals, its plasma frequencies missed the measured ones by 13% in the median and were mostly too high, most of all in the magnets Fe and FeSn, at 1.7 and 2.6 times the measured."}, "notes": ["BoltzTraP2 interpolated the bands from 2844 irreducible k-points. The sums over the Fermi surface are at 300 K, without spin–orbit coupling. The plasma frequency is Drude's, unscreened. All electrons are taken to have one mean free path λ, which isn't calculated. Correlations that make electrons heavier are left out."], "structure": {"cell": {"a": 9.616, "c": 3.866}, "sites": [["Sr", "2d", "1/3", "2/3", 0.2469], ["Rh", "6g", 0.0602, 0.4415, 0.7487], ["Rh", "6g", 0.1098, 0.2575, 0.2488], ["P", "1a", 0, 0, 0], ["P", "6g", 0.1114, 0.7109, 0.7449]], "relaxed_in": "r²SCAN", "starting_structure": "a calculated one from the Alexandria database"}, "values": {"plasma_frequency_eV": 2.11, "rms_fermi_velocity_1e5_m_per_s": 1.99, "resistivity_times_mean_free_path_1e-16_ohm_m2": 25.0, "lowest_plasma_frequency_eV": 1.93, "highest_plasma_frequency_eV": 2.41, "resistivity_times_mean_free_path_along_best_axis_1e-16_ohm_m2": 20.4, "resistivity_times_mean_free_path_along_worst_axis_1e-16_ohm_m2": 28.2}, "ground_state": {"method": "r²SCAN", "program": "dft", "energy_above_hull_meV_per_atom": 32, "magnetic_order": "none"}, "notes_on_the_results": {"notes": ["The plasma frequency is 1.93 eV in the ab plane and 2.41 along c, with a root mean square of 2.11. On their own k-mesh, these sums have 0.63 states per eV and atom at the Fermi level.", "The resistivity times λ is 28.2 × 10⁻¹⁶ Ω m² in the ab plane and 20.4 along c, with a harmonic mean of 25.0."]}, "run_times": {"this_property": ["r²SCAN single point with band energies, 13 runs (21 atoms, 160 k-points): from 14 s (bands at 55 k-points) to 2.6 min (bands at 711 k-points) on 16 vCPUs, summing to 11 min.", "BoltzTraP2, band interpolation and Boltzmann transport, 5 runs (21 atoms, 9 bands): from 3 s (55 irreducible k-points) to 54 s (2,844 irreducible k-points) on 4 vCPUs (AMD EPYC), summing to 73 s.", "Together these used 3.0 vCPU-hours."]}}